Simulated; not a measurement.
{"formula": "Zr3Nb", "space_group": "Cmcm", "property": "plasma frequency and Fermi velocity", "method": {"name": "r²SCAN", "program": "The DFT code and BoltzTraP2 26.3.1", "known_error": "In our tests on 28 metals, its plasma frequencies missed the measured ones by 13% in the median and were mostly too high, most of all in the magnets Fe and FeSn, at 1.7 and 2.6 times the measured."}, "notes": ["BoltzTraP2 interpolated the bands from 510 irreducible k-points. The sums over the Fermi surface are at 300 K, without spin–orbit coupling. The plasma frequency is Drude's, unscreened. All electrons are taken to have one mean free path λ, which isn't calculated. Correlations that make electrons heavier are left out."], "structure": {"cell": {"a": 7.955, "b": 9.373, "c": 4.718}, "sites": [["Zr", "4c", 0, 0.1151, 0.25], ["Zr", "8g", 0.2155, 0.3845, 0.25], ["Nb", "4c", 0, 0.6702, 0.25]], "relaxed_in": "r²SCAN", "starting_structure": "a calculated one from the Alexandria database"}, "values": {"plasma_frequency_eV": 3.23, "rms_fermi_velocity_1e5_m_per_s": 2.81, "resistivity_times_mean_free_path_1e-16_ohm_m2": 14.4, "lowest_plasma_frequency_eV": 2.95, "highest_plasma_frequency_eV": 3.41, "resistivity_times_mean_free_path_along_best_axis_1e-16_ohm_m2": 13.1, "resistivity_times_mean_free_path_along_worst_axis_1e-16_ohm_m2": 17.0}, "ground_state": {"method": "r²SCAN", "program": "dft", "energy_above_hull_meV_per_atom": 85, "magnetic_order": "none"}, "notes_on_the_results": {"notes": ["The plasma frequency is 3.41 eV along b, 3.31 along a and 2.95 along c, with a root mean square of 3.23. On their own k-mesh, these sums have 1.11 states per eV and atom at the Fermi level.", "The resistivity times λ is 13.1 × 10⁻¹⁶ Ω m² along b, 13.7 along a and 17.0 along c, with a harmonic mean of 14.4."]}, "run_times": {"this_property": ["r²SCAN single point with band energies (8 atoms, 250 k-points, bands at 84 k-points): 22 s on 4 vCPUs (AMD EPYC).", "r²SCAN single point with band energies, 4 runs (8 atoms, 250 k-points): from 12 s (bands at 200 k-points) to 14 s (bands at 510 k-points) on 16 vCPUs (AMD EPYC), summing to 52 s.", "BoltzTraP2, band interpolation and Boltzmann transport, 3 runs (8 atoms, 10 bands): from 4 s (84 irreducible k-points) to 5 s (510 irreducible k-points) on 4 vCPUs (AMD EPYC), summing to 14 s.", "Together these used 16 vCPU-minutes."]}}